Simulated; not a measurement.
{"formula": "Ta2RuAu", "space_group": "I4/mmm", "property": "Bader charges", "method": {"name": "r²SCAN, with Bader's analysis of the density", "program": "our DFT code", "known_error": "In our tests on over 100 crystals, our DFT code's and VASP's mean charges of an element differed by 0.01 e in the median, and by about 0.3 e at most, in perchlorates, where our DFT code's match a calculation with all the electrons."}, "notes": ["A Bader charge is not an oxidation state: in a salt it's usually smaller, and in an alloy it also counts how the atoms share the space.", "Our own script averages the atoms' charges, and gives any maximum of the density on a bond between two like atoms of a non-metal or metalloid to those atoms.", "Electrons between the atoms, as in an electride, count as an atom's unless the density has a maximum there.", "The values leave out spin–orbit coupling."], "values": {"mean_charges_e": {"Ta": 1.04, "Ru": -0.8, "Au": -1.29}, "mean_basin_volumes_Å3": {"Ta": 14.1, "Ru": 17.5, "Au": 19.5}}, "structure": {"cell": {"a": 4.035, "c": 8}, "sites": [["Ta", "4d", 0, 0.5, 0.25], ["Ru", "2a", 0, 0, 0], ["Au", "2b", 0, 0, 0.5]], "relaxed_in": "r²SCAN", "starting_structure": "a calculated one from the Alexandria database"}, "ground_state": {"method": "r²SCAN", "program": "our DFT code", "energy_above_hull_meV_per_atom": 91, "magnetic_order": "none"}, "run_times": {"this_property": ["Our DFT code, r²SCAN single point with Bader charges (4 atoms, 3,456 k-points): 25 s on 4 vCPUs (AMD EPYC)."]}}